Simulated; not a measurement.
{"series": "Responses to fields and strains: AlN with n Ca on cation sites and n Ti on cation sites, in a cell of 48 formula units, as a film at -1% strain", "what_changes": "the number n", "about": "These values are gathered from the members' own records, and the series may have further members that aren't given here. A pair of members is compared in the methods that have both. The methods disagree on it if two put it in opposite orders, each by more than any stated margin, and it's otherwise too close to tell if one is within that margin. Signs are counted likewise. A percentage is null where the mean size is within the margin. Agreement between methods doesn't show that they're right.", "quantities": [{"quantity": "the wurtzite phase's static permittivity along c", "methods_and_checks": ["DFT, for one domain at 0 K, from structures that the learned potential PET-MAD proposed. Each functional has its own relaxations. Against measurements, the static permittivity of stress-free cells in r²SCAN+rVV10 had errors of −35 to +15% (9 values) in AlN and its alloys."], "members": [{"member": "n = 0 (Al48N48)", "r²SCAN+rVV10": 8.97, "r²SCAN": 9.0, "PBEsol": 9.59, "LDA": 9.34}, {"member": "n = 4 (Al40Ca4Ti4N48)", "r²SCAN+rVV10": 11.09, "r²SCAN": 11.16, "PBEsol": 11.92, "LDA": 11.62}, {"member": "n = 8 (Al32Ca8Ti8N48)", "r²SCAN+rVV10": 12.43, "r²SCAN": 12.69, "PBEsol": 13.26, "LDA": 12.88}], "agreement": {"margin": 0.05, "all methods": {"on_each_member's_sign": {"agree": 3, "disagree": 0}, "on_each_pair's_order": {"agree": 3, "disagree": 0}}, "r²SCAN against r²SCAN+rVV10": {"on_each_member's_sign": {"agree": 3, "disagree": 0}, "on_each_pair's_order": {"agree": 3, "disagree": 0}, "mean_difference": 0.12, "mean_absolute_difference_as_percent_of_the_mean_size": 1.1, "mean_absolute_difference_in_changes_between_members_as_percent_of_their_mean_size": 6.6}, "PBEsol against r²SCAN+rVV10": {"on_each_member's_sign": {"agree": 3, "disagree": 0}, "on_each_pair's_order": {"agree": 3, "disagree": 0}, "mean_difference": 0.76, "mean_absolute_difference_as_percent_of_the_mean_size": 7.0, "mean_absolute_difference_in_changes_between_members_as_percent_of_their_mean_size": 6.1}, "LDA against r²SCAN+rVV10": {"on_each_member's_sign": {"agree": 3, "disagree": 0}, "on_each_pair's_order": {"agree": 3, "disagree": 0}, "mean_difference": 0.45, "mean_absolute_difference_as_percent_of_the_mean_size": 4.2, "mean_absolute_difference_in_changes_between_members_as_percent_of_their_mean_size": 4.6}}}, {"quantity": "the wurtzite phase's e33, in C/m²", "methods_and_checks": ["DFT, for one domain at 0 K, from structures that the learned potential PET-MAD proposed. Each functional has its own relaxations. Against measurements, the constants e of stress-free cells in r²SCAN+rVV10 had errors of −13 to +24% (14 values) in AlN and its alloys."], "members": [{"member": "n = 0 (Al48N48)", "r²SCAN+rVV10": 1.34, "r²SCAN": 1.29, "PBEsol": 1.4, "LDA": 1.46}, {"member": "n = 4 (Al40Ca4Ti4N48)", "r²SCAN+rVV10": 1.45, "r²SCAN": 1.4, "PBEsol": 1.55, "LDA": 1.62}, {"member": "n = 8 (Al32Ca8Ti8N48)", "r²SCAN+rVV10": 1.3, "r²SCAN": 1.2, "PBEsol": 1.41, "LDA": 1.53}], "agreement": {"margin": 0.015, "all methods": {"on_each_member's_sign": {"agree": 3, "disagree": 0}, "on_each_pair's_order": {"agree": 2, "disagree": 1}}, "r²SCAN against r²SCAN+rVV10": {"on_each_member's_sign": {"agree": 3, "disagree": 0}, "on_each_pair's_order": {"agree": 3, "disagree": 0}, "mean_difference": -0.0667, "mean_absolute_difference_as_percent_of_the_mean_size": 4.9, "mean_absolute_difference_in_changes_between_members_as_percent_of_their_mean_size": 33.3}, "PBEsol against r²SCAN+rVV10": {"on_each_member's_sign": {"agree": 3, "disagree": 0}, "on_each_pair's_order": {"agree": 2, "disagree": 0, "too_close_to_tell": 1}, "mean_difference": 0.09, "mean_absolute_difference_as_percent_of_the_mean_size": 6.6, "mean_absolute_difference_in_changes_between_members_as_percent_of_their_mean_size": 33.3}, "LDA against r²SCAN+rVV10": {"on_each_member's_sign": {"agree": 3, "disagree": 0}, "on_each_pair's_order": {"agree": 2, "disagree": 1}, "mean_difference": 0.173, "mean_absolute_difference_as_percent_of_the_mean_size": 12.7, "mean_absolute_difference_in_changes_between_members_as_percent_of_their_mean_size": 73.3}}}, {"quantity": "the wurtzite phase's d33 with its plane clamped, in pm/V", "methods_and_checks": ["DFT, for one domain at 0 K, from structures that the learned potential PET-MAD proposed. Each functional has its own relaxations. Against measurements, the constants d of stress-free cells in r²SCAN+rVV10 had errors of −22 to +28% (9 values) in AlN and its alloys."], "members": [{"member": "n = 0 (Al48N48)", "r²SCAN+rVV10": 3.23, "r²SCAN": 3.13, "PBEsol": 3.67, "LDA": 3.65}, {"member": "n = 4 (Al40Ca4Ti4N48)", "r²SCAN+rVV10": 4.51, "r²SCAN": 4.37, "PBEsol": 5.22, "LDA": 5.25}, {"member": "n = 8 (Al32Ca8Ti8N48)", "r²SCAN+rVV10": 4.97, "r²SCAN": 4.58, "PBEsol": 5.83, "LDA": 6.1}], "agreement": {"margin": 0.05, "all methods": {"on_each_member's_sign": {"agree": 3, "disagree": 0}, "on_each_pair's_order": {"agree": 3, "disagree": 0}}, "r²SCAN against r²SCAN+rVV10": {"on_each_member's_sign": {"agree": 3, "disagree": 0}, "on_each_pair's_order": {"agree": 3, "disagree": 0}, "mean_difference": -0.21, "mean_absolute_difference_as_percent_of_the_mean_size": 5.0, "mean_absolute_difference_in_changes_between_members_as_percent_of_their_mean_size": 16.7}, "PBEsol against r²SCAN+rVV10": {"on_each_member's_sign": {"agree": 3, "disagree": 0}, "on_each_pair's_order": {"agree": 3, "disagree": 0}, "mean_difference": 0.67, "mean_absolute_difference_as_percent_of_the_mean_size": 15.8, "mean_absolute_difference_in_changes_between_members_as_percent_of_their_mean_size": 24.1}, "LDA against r²SCAN+rVV10": {"on_each_member's_sign": {"agree": 3, "disagree": 0}, "on_each_pair's_order": {"agree": 3, "disagree": 0}, "mean_difference": 0.763, "mean_absolute_difference_as_percent_of_the_mean_size": 18.0, "mean_absolute_difference_in_changes_between_members_as_percent_of_their_mean_size": 40.8}}}, {"quantity": "the wurtzite phase's thickness coupling kt², in %", "methods_and_checks": ["DFT, for one domain at 0 K, from structures that the learned potential PET-MAD proposed. Each functional has its own relaxations. Against measurements, the coupling of stress-free cells in r²SCAN+rVV10 had errors of −4 to +94% (7 values) in AlN and its alloys."], "members": [{"member": "n = 0 (Al48N48)", "r²SCAN+rVV10": 5.2, "r²SCAN": 4.8, "PBEsol": 5.7, "LDA": 6.1}, {"member": "n = 4 (Al40Ca4Ti4N48)", "r²SCAN+rVV10": 6.2, "r²SCAN": 5.8, "PBEsol": 7.1, "LDA": 7.6}, {"member": "n = 8 (Al32Ca8Ti8N48)", "r²SCAN+rVV10": 5.6, "r²SCAN": 4.7, "PBEsol": 6.5, "LDA": 7.6}], "agreement": {"margin": 0.15, "all methods": {"on_each_member's_sign": {"agree": 3, "disagree": 0}, "on_each_pair's_order": {"agree": 1, "disagree": 0, "too_close_to_tell": 2}}, "r²SCAN against r²SCAN+rVV10": {"on_each_member's_sign": {"agree": 3, "disagree": 0}, "on_each_pair's_order": {"agree": 2, "disagree": 0, "too_close_to_tell": 1}, "mean_difference": -0.567, "mean_absolute_difference_as_percent_of_the_mean_size": 10.0, "mean_absolute_difference_in_changes_between_members_as_percent_of_their_mean_size": 50.0}, "PBEsol against r²SCAN+rVV10": {"on_each_member's_sign": {"agree": 3, "disagree": 0}, "on_each_pair's_order": {"agree": 3, "disagree": 0}, "mean_difference": 0.767, "mean_absolute_difference_as_percent_of_the_mean_size": 13.5, "mean_absolute_difference_in_changes_between_members_as_percent_of_their_mean_size": 40.0}, "LDA against r²SCAN+rVV10": {"on_each_member's_sign": {"agree": 3, "disagree": 0}, "on_each_pair's_order": {"agree": 2, "disagree": 0, "too_close_to_tell": 1}, "mean_difference": 1.43, "mean_absolute_difference_as_percent_of_the_mean_size": 25.3, "mean_absolute_difference_in_changes_between_members_as_percent_of_their_mean_size": 110.0}}}, {"quantity": "the wurtzite phase's C33, in GPa", "methods_and_checks": ["DFT, for one domain at 0 K, from structures that the learned potential PET-MAD proposed. Each functional has its own relaxations. Against measurements, the stiffness of stress-free cells in r²SCAN+rVV10 had errors of −16 to +14% (19 values) in AlN and its alloys."], "members": [{"member": "n = 0 (Al48N48)", "r²SCAN+rVV10": 414.0, "r²SCAN": 413.0, "PBEsol": 383.0, "LDA": 401.0}, {"member": "n = 4 (Al40Ca4Ti4N48)", "r²SCAN+rVV10": 322.0, "r²SCAN": 322.0, "PBEsol": 296.0, "LDA": 309.0}, {"member": "n = 8 (Al32Ca8Ti8N48)", "r²SCAN+rVV10": 262.0, "r²SCAN": 261.0, "PBEsol": 242.0, "LDA": 251.0}], "agreement": {"margin": 1.5, "all methods": {"on_each_member's_sign": {"agree": 3, "disagree": 0}, "on_each_pair's_order": {"agree": 3, "disagree": 0}}, "r²SCAN against r²SCAN+rVV10": {"on_each_member's_sign": {"agree": 3, "disagree": 0}, "on_each_pair's_order": {"agree": 3, "disagree": 0}, "mean_difference": -0.667, "mean_absolute_difference_as_percent_of_the_mean_size": 0.2, "mean_absolute_difference_in_changes_between_members_as_percent_of_their_mean_size": 0.7}, "PBEsol against r²SCAN+rVV10": {"on_each_member's_sign": {"agree": 3, "disagree": 0}, "on_each_pair's_order": {"agree": 3, "disagree": 0}, "mean_difference": -25.7, "mean_absolute_difference_as_percent_of_the_mean_size": 7.7, "mean_absolute_difference_in_changes_between_members_as_percent_of_their_mean_size": 7.2}, "LDA against r²SCAN+rVV10": {"on_each_member's_sign": {"agree": 3, "disagree": 0}, "on_each_pair's_order": {"agree": 3, "disagree": 0}, "mean_difference": -12.3, "mean_absolute_difference_as_percent_of_the_mean_size": 3.7, "mean_absolute_difference_in_changes_between_members_as_percent_of_their_mean_size": 1.3}}}]}